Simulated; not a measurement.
{"material": "amorphous La₂O₃", "defect": "Sn in place of La", "method": "These results are calculated by density functional theory, in the hybrid HSE06 unless a key names another functional. The film is modelled by 6 periodic cells, with no surface, which were chosen from 9 for a low energy and a wide gap. First the learned potential PET-MAD-S 1.6 quenched them from the melt at about 400 K/ps, with springs to keep hot anions from pairing. r²SCAN then aged each by keeping whichever of over 100 local disturbances lowered it, and r²SCAN+rVV10 relaxed it to zero stress. Plain r²SCAN then relaxed its atoms once more. Each site is a random La atom of a cell. The film only relaxes about the defect, and isn't melted or annealed with it, so an impurity that was there during growth may be bonded otherwise. Our plane-wave PAW DFT code relaxed each charge at fixed volume and spin, first in r²SCAN (500 eV) from distorted starts and from the neighbouring charges' structures, and then in HSE06 (450 eV) from the best of those, at Γ. Spin–orbit coupling and zero-point motion are left out. Charged cells have Kumagai and Oba's correction, and vertical levels that of Gake et al., both in our own code, with the film's dielectric constants from perturbation theory in r²SCAN, at Γ in one to three of its cells.", "known_error": "In our tests, mostly on vacancies, H and main-group guests in oxides and nitrides, a site's thermodynamic level in HSE06 moved by 0.05 eV in VASP at the same structures (root mean square), by 0.2 in a cell four times as large, and by 0.2 with 60% more starts, which moved a mean of six sites by 0.1. Most hardly moved, and a few by 1 eV or more. Those starts moved HSE06's vertical levels by 0.4 eV, and formation energies in both HSE06 and r²SCAN by 0.2, apart from two sites in Si₃N₄. Where we compared them, HSE06's gaps of such cells lay from about 1.5 eV under measured ones (SiO₂ and AlN) to about 1 over (Nb₂O₅), so whether a level near an edge is in a real film's gap isn't settled.", "check_against_measurements": "In HSE06, eleven vertical levels in amorphous oxides were 0.9 eV from measured absorption, photoemission and detrapping energies (root mean square), which misses our bar of 0.6, though an absorption also has the attraction that these leave out. The error in a change was 1.2 eV, against 2.1 for predicting none. HSE06's thermodynamic levels in two silicate glasses failed against redox potentials in melts: under 80% of pairs were in order, and changes were worse than predicting none. A melt compensates each charge and these cells don't, and the errors follow the defect's charge, by about 1 eV for each unit.", "definitions": "A level is the Fermi level at which two relaxed charges are equal in energy, whatever barrier lies between them. A vertical level keeps the atoms of its first charge, and has no attraction between electron and hole. Each method's edges are its own highest filled and lowest empty levels of the same cell with nothing added. They can be tail states, and they and the film's own traps can lie on the miscoordinated atoms that a fast quench leaves. U is the level at which a charge gains an electron less that at which it loses one. It is given only at sites where every carrier is on or beside the defect, and the spin on the Sn changes in both steps with no bond between anions made or broken, so its mean needn't be the difference of the mean levels. A carrier counts as spread if under about half of it lies in a sphere of 15 atoms' volume. So small a cell can't hold a shallow, hydrogen-like state. A state with no unpaired electron is spin-restricted. Each method has its own state of each charge, which is the lowest that it found, except that one with a spread carrier has to be 0.7 eV lower to count, and one with a carrier trapped elsewhere 0.5 eV. Charges that weren't tried can be lower, as the film itself can trap further carriers. A bond is any contact within 0.45 Å of the covalent radii's sum that no third atom bridges at over 80°. Formation energies have the Fermi level at the method's own valence edge, and exchange atoms with grey Sn and double hcp La. They leave out what the glass itself gained, where undoing the defect shows a gain. If the Sn held all the change, its formal valence would be the charge plus 3. An atom's spin or share is that in its Voronoi cell.", "charges_tried": ["+1", "0", "−1"], "site": "3 of 6", "place_angstrom": [4.09, 5.59, 7.23], "bonds_of_the_La_that_was_there_in_r2scan": "O at 2.36, O at 2.39, O at 2.42, O at 2.44, O at 2.46, O at 2.53 Å", "the_host_cells_atoms_by_number_of_bonds_in_r2scan": {"La": {"5": 4, "6": 26, "7": 11, "8": 1}, "O": {"3": 3, "4": 49, "5": 10, "6": 1}}, "structure_before_relaxing_made_from_the_r2scan_host": {"lattice_angstrom": [[12.016, 0.162, -0.108], [0.164, 12.496, -0.089], [-0.107, -0.09, 12.37]], "positions_angstrom": {"La1": [8.09, 1.04, 2.44], "La2": [10.42, 8.41, 5.29], "La3": [-0.1, 2.39, 2.33], "La4": [3.98, 11.62, 10.92], "La5": [6.99, 3.82, 8.95], "La6": [6.84, 1.63, 11.67], "La7": [10.46, 0.33, 5.22], "La8": [6.87, 6.96, 11.58], "La9": [8.24, 8.17, 2.29], "La10": [6.95, 2.65, 5.37], "La11": [9.88, 7.03, 9.17], "La12": [1.73, 8.96, 7.64], "La13": [0.61, 5.46, 6.5], "La14": [5.44, 10.59, 2.0], "La15": [4.31, 4.54, 11.42], "La16": [10.5, 10.83, 1.85], "La17": [5.06, 8.24, 4.88], "La18": [2.74, 5.06, 3.24], "La19": [1.53, 2.1, 5.25], "La20": [10.28, 0.56, 11.14], "La21": [1.36, 2.12, 11.33], "La22": [0.82, 9.83, 11.17], "La23": [10.09, 4.97, 3.71], "La24": [1.81, 8.53, 3.94], "La25": [10.39, 3.1, 8.25], "La26": [7.29, 0.26, 8.06], "La27": [10.23, 10.38, 8.37], "La28": [7.69, 10.49, 11.68], "La29": [0.91, -0.04, 8.38], "La30": [6.61, 9.13, 8.41], "La31": [4.17, 1.62, 1.96], "La32": [3.94, 2.12, 8.11], "La33": [3.46, 7.8, 0.71], "La34": [1.84, 11.6, 1.88], "La35": [6.62, 4.45, 1.97], "La36": [7.77, 6.21, 6.21], "La37": [7.89, 10.69, 4.97], "La38": [4.38, 11.75, 5.57], "La39": [9.56, 4.2, 12.11], "La40": [11.58, 7.22, 1.03], "La41": [1.01, 6.06, 10.17], "O42": [9.82, 9.05, 0.65], "O43": [1.26, 7.61, 11.94], "O44": [11.86, 8.51, 9.18], "O45": [8.92, 2.59, 10.29], "O46": [5.72, 7.41, 7.06], "O47": [6.34, 10.86, 6.94], "O48": [0.58, 9.56, 2.28], "O49": [10.22, 6.06, 5.81], "O50": [6.15, 2.35, 3.12], "O51": [3.91, 8.79, 2.81], "O52": [0.32, 0.38, 3.64], "O53": [2.62, 3.73, 6.58], "O54": [11.26, 2.4, 12.38], "O55": [11.62, 11.53, 9.78], "O56": [3.37, 6.47, 4.98], "O57": [8.02, 0.51, 4.67], "O58": [4.53, 4.22, 9.1], "O59": [2.13, 6.62, 8.14], "O60": [2.72, 0.95, 9.76], "O61": [5.93, 1.59, 9.54], "O62": [8.09, 8.43, 10.17], "O63": [5.25, 2.86, 0.33], "O64": [6.81, 4.64, 11.18], "O65": [5.87, 10.48, 10.16], "O66": [5.72, 10.38, 4.26], "O67": [11.59, 5.16, 8.44], "O68": [8.32, 2.35, 7.31], "O69": [7.88, 10.73, 2.4], "O70": [11.08, 4.86, 1.6], "O71": [0.34, 4.13, 4.52], "O72": [11.8, 1.82, 9.55], "O73": [8.12, 6.11, 1.14], "O74": [1.67, 6.81, 2.33], "O75": [3.26, 9.58, 5.79], "O76": [7.74, 4.77, 4.2], "O77": [6.17, 4.46, 6.73], "O78": [0.59, 7.74, 5.82], "O79": [8.89, 12.37, 12.69], "O80": [10.71, 6.13, 11.22], "O81": [5.46, 1.21, 6.56], "O82": [3.86, 12.18, 3.16], "O83": [8.54, 5.4, 8.36], "O84": [1.99, 4.29, 11.29], "O85": [2.57, 0.61, 6.73], "O86": [9.27, 11.73, 6.82], "O87": [14.35, 10.63, 9.37], "O88": [2.57, 0.74, 0.43], "O89": [5.75, -0.14, 0.42], "O90": [3.02, 10.16, 12.54], "O91": [4.43, 5.47, 1.65], "O92": [7.6, 8.12, 4.58], "O93": [12.02, 11.83, 0.25], "O94": [8.65, 11.66, 9.81], "O95": [4.6, 6.82, 11.29], "O96": [10.21, 10.54, 4.2], "O97": [9.96, 2.22, 3.42], "O98": [6.44, 8.77, 0.72], "O99": [10.35, 7.37, 3.17], "O100": [0.09, 10.6, 7.09], "O101": [2.34, 2.74, 2.95], "O102": [8.15, 2.97, 0.99], "O103": [11.69, 1.76, 6.62], "O104": [8.92, 8.48, 7.31], "Sn105": [4.09, 5.59, 7.23]}}, "gap_in_hse06_ev": 4.67, "gap_in_r2scan_ev": 3.67, "levels": [{"charges": "+1/0", "above_valence_edge_in_hse06_ev": 3.93, "below_conduction_edge_in_hse06_ev": 0.74, "above_valence_edge_in_r2scan_ev": 3.2}, {"charges": "0/−1", "above_valence_edge_in_hse06_ev": 2.55, "below_conduction_edge_in_hse06_ev": 2.12, "above_valence_edge_in_r2scan_ev": 1.9}, {"charges": "+1/−1", "above_valence_edge_in_hse06_ev": 3.24, "below_conduction_edge_in_hse06_ev": 1.43, "above_valence_edge_in_r2scan_ev": 2.55}], "vertical_levels": [{"from_charge": "0", "to_charge": "+1", "above_valence_edge_in_hse06_ev": 1.62, "below_conduction_edge_in_hse06_ev": 3.05}, {"from_charge": "0", "to_charge": "−1", "above_valence_edge_in_hse06_ev": 3.94, "below_conduction_edge_in_hse06_ev": 0.72}, {"from_charge": "−1", "to_charge": "0", "above_valence_edge_in_hse06_ev": 1.22, "below_conduction_edge_in_hse06_ev": 3.44}], "u_by_charge_in_hse06_ev": {"0": -1.38}, "states_in_hse06": [{"charge": "+1", "unpaired_electrons": 0, "lowest_of_the_charges_tried_at_fermi_levels": "below 3.24 eV", "formation_energy_in_r2scan_ev": 3.16, "correction_included_in_hse06_ev": -0.05, "bonds_of_the_added_Sn": "O at 2.09, O at 2.11, O at 2.12, O at 2.12, O at 2.19, O at 2.20 Å", "other_minima": [{"uncorrected_energy_over_this_in_hse06_ev": 0.11, "unpaired_electrons": 0}], "unpaired_electrons_tried_in_either_method": [0], "starts": {"HSE06": 2, "r²SCAN": 8}, "largest_force_ev_per_angstrom": 0.039, "relaxed_positions_of_atoms_that_moved_over_0.15_angstrom": {"La18": [2.82, 5.09, 3.37], "O46": [5.51, 7.22, 7.24], "O48": [0.61, 9.67, 2.4], "O51": [3.96, 8.69, 2.91], "O52": [0.44, 0.5, 3.7], "O53": [2.79, 3.88, 6.59], "O56": [3.6, 6.27, 5.25], "O58": [4.49, 4.47, 8.93], "O59": [2.44, 6.49, 8.02], "O61": [5.93, 1.75, 9.5], "O77": [5.9, 4.5, 6.63], "O95": [4.57, 6.8, 11.46]}}, {"charge": "0", "unpaired_electrons": 1, "carriers": "on or beside the defect", "formation_energy_in_r2scan_ev": 6.36, "bonds_of_the_added_Sn": "O at 2.05, O at 2.10, O at 2.22, O at 2.23 Å", "atoms_with_most_spin": [{"atom": "Sn105", "spin": 0.41}, {"atom": "O59", "spin": 0.15, "from_the_added_atom_angstrom": 2.2, "bonds": "Sn at 2.22, La at 2.44, La at 2.49, La at 2.54 Å"}, {"atom": "O77", "spin": 0.13, "from_the_added_atom_angstrom": 2.2, "bonds": "Sn at 2.23, La at 2.43, La at 2.51, La at 2.52 Å"}], "unpaired_electrons_tried_in_either_method": [1], "starts": {"HSE06": 1, "r²SCAN": 14}, "largest_force_ev_per_angstrom": 0.007, "relaxed_positions_of_atoms_that_moved_over_0.15_angstrom": {"La3": [-0.18, 2.09, 2.21], "La17": [4.9, 8.14, 4.99], "La18": [2.59, 5.02, 3.14], "La22": [0.92, 9.7, 11.1], "O46": [5.89, 7.53, 7.02], "O48": [0.58, 9.64, 2.11], "O52": [0.48, 0.4, 3.88], "O53": [2.77, 3.83, 6.62], "O54": [11.25, 2.53, 12.24], "O55": [11.65, 11.49, 10.01], "O56": [3.07, 6.59, 4.74], "O59": [2.29, 6.48, 8.1], "O66": [5.7, 10.24, 4.34], "O77": [5.98, 4.47, 6.71], "O92": [7.79, 8.1, 4.59], "O93": [11.91, 12.47, 0.8], "O97": [9.97, 1.9, 3.32], "Sn105": [4.03, 5.36, 7.3]}}, {"charge": "−1", "unpaired_electrons": 0, "carriers": "on or beside the defect", "lowest_of_the_charges_tried_at_fermi_levels": "above 3.24 eV", "formation_energy_in_r2scan_ev": 8.26, "correction_included_in_hse06_ev": 0.13, "bonds_of_the_added_Sn": "O at 2.10, O at 2.18, O at 2.19 Å", "unpaired_electrons_tried_in_either_method": [0, 2], "starts": {"HSE06": 2, "r²SCAN": 19}, "largest_force_ev_per_angstrom": 0.015, "relaxed_positions_of_atoms_that_moved_over_0.15_angstrom": {"La1": [7.84, 0.79, 2.45], "La3": [-0.25, 1.99, 2.22], "La7": [10.5, 0.13, 5.27], "La13": [0.78, 5.58, 6.44], "La16": [10.54, 11.02, 1.85], "La17": [4.66, 8.07, 5.03], "La18": [2.45, 4.99, 2.98], "La23": [10.23, 5.19, 3.66], "La24": [1.53, 8.41, 3.76], "La40": [11.5, 7.29, 0.85], "O42": [9.76, 9.21, 0.62], "O43": [1.28, 7.58, 11.79], "O44": [11.77, 8.62, 9.24], "O46": [6.04, 7.63, 6.84], "O48": [0.57, 9.67, 1.92], "O51": [3.64, 8.89, 2.79], "O52": [0.6, 0.31, 3.87], "O53": [2.78, 3.71, 6.62], "O54": [11.25, 2.56, 12.27], "O55": [11.64, 11.57, 10.0], "O56": [2.75, 6.55, 4.61], "O57": [7.83, 0.46, 4.74], "O59": [1.93, 6.7, 8.2], "O66": [5.65, 10.09, 4.36], "O69": [7.78, 10.79, 2.52], "O74": [1.55, 6.83, 2.05], "O76": [7.88, 4.66, 4.18], "O82": [4.02, 12.2, 3.19], "O84": [2.07, 4.19, 11.2], "O88": [2.71, 0.63, 0.37], "O92": [8.03, 8.09, 4.55], "O93": [12.03, 12.53, 0.73], "O97": [10.0, 1.17, 3.11], "O99": [10.6, 7.47, 3.1], "O100": [0.03, 10.72, 7.15], "O101": [2.18, 2.62, 2.79], "O104": [8.99, 8.58, 7.41], "Sn105": [4.18, 5.3, 7.19]}}]}